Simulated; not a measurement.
{"formula": "Mg(VO)2(PO4)2", "space_group": "C2/m", "property": "magnetic ground state among collinear orders", "method": {"name": "r²SCAN+U (U = 1 eV on V)", "program": "dft", "known_error": "On oxides and halides with a U in our tests, it told rightly whether a magnet has a net moment or is an antiferromagnet in 158 of 184, missed measured ordered moments by 0.3 μB on average, and gave an order to 10 of 11 that really have none. Its competing phases and elements may have used any of our builds. Put on one zero, their energies agreed within 0.13 meV per atom in nine of ten, but about one magnetic run in fifty ended in another state."}, "notes": ["The moments are spins alone, and a site's is that within a sphere whose radius is about 0.4 of its atom's shortest bond.", "A label such as O1 counts that element's sites, in the structure's order.", "A U can give moments to a compound with one d electron that really has none, as it does the metal SrVO₃, and VO₂, whose ions really pair."], "caution": "Some of these results are doubtful; see the notes after them.", "structure": {"cell": {"a": 8.817, "b": 6.372, "c": 6.362, "beta": 101.23}, "sites": [["Mg", "2a", 0, 0, 0], ["V", "4i", 0.3273, 0, 0.7927], ["P", "4i", 0.2725, 0, 0.2645], ["O", "4i", 0.1446, 0, 0.7873], ["O", "4i", 0.3461, 0, 0.498], ["O", "4i", 0.4002, 0, 0.1266], ["O", "8j", 0.1585, 0.1854, 0.1968]], "relaxed_in": "r²SCAN+U (U = 1 eV on V)", "starting_structure": "a calculated one from the Materials Project"}, "values": {"magnetic_order": "antiferromagnetic", "kind_of_order_is_decided_in_this_method": true, "net_moment_μB_per_formula_unit": 0.0, "site_moments_μB": {"V": [0.72, -0.72], "O1": [0.12, -0.12]}, "list_of_orders": [{"order": "the ground state's order (spins opposed in none of the V–V pairs at 3.62 Å, none at 4.51 Å, all at 4.89 Å and all at 5.25 Å)", "energy_meV_per_magnetic_atom": -0.5}, {"order": "spins opposed in none of the V–V pairs at 3.62 Å, half at 4.51 Å, half at 4.89 Å and all at 5.25 Å", "energy_meV_per_magnetic_atom": -0.2}, {"order": "spins opposed in all of the V–V pairs at 3.62 Å, none at 4.51 Å, all at 4.89 Å and none at 5.25 Å", "energy_meV_per_magnetic_atom": -0.2}, {"order": "parallel spins", "energy_meV_per_magnetic_atom": 0}]}, "ground_state": {"method": "r²SCAN+U", "program": "dft", "energy_above_hull_meV_per_atom": 28}, "notes_on_the_results": {"notes": ["By their coarse meshes of k-points, the list's energies can be several meV off.", "The lowest orders that were compared lie within 1 meV per magnetic atom of each other, so in this method the crystal would order only below about 10 K, if at all, unless other pairs of spins couple more strongly.", "The crystal lies 28 meV per atom above another structure of this formula, one built by analogy with a form of NiV₂P₂O₁₀, in space group P2_1/c.", "Spins are parallel out to 4.51 Å, and opposed in all of the V–V pairs at 4.89 Å and in all at 5.25 Å. The spins form (001) layers 2.6 to 3.7 Å apart, two up and two down.", "This is the lowest state found from 13 collinear starts. The list's distances and energies, per V, are from rougher runs with fewer k-points, on the structure relaxed from parallel spins. With the full k-points, and relaxed only where that promised a gain, this state lies 0.5 meV per V below parallel spins. Relaxing this order promised next to no gain, so its structure is the one to which the parallel start relaxed. The list leaves out further states, from 0.0 up.", "The electrons with a U may settle in several states, and this is the lowest that a search found in this cell."]}}